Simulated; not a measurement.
{"formula": "EuCuTeO6", "space_group": "P-31c", "property": "band gap", "method": {"name": "HSE06, without phonons or spin–orbit coupling", "program": "dft", "known_error": "In our tests on 44 magnetic insulators of 3d metals, HSE06 missed the measured gap, mostly an edge of absorption, by 0.7 eV on average, and was usually too wide."}, "notes": ["Whether the gap is direct is judged in the zone of the magnetic cell, which is twice as large as the crystal's primitive cell and folds its bands.", "HSE06 can hold up moments and open a false gap in a compound of more than divalent copper that is really a metal.", "Excitations within a partly filled d shell can absorb light far below this gap.", "Spin–orbit coupling, which is left out, splits a partly filled f shell, and may change this gap markedly.", "The remaining notes are on the crystal's structure and ground state.", "r²SCAN puts Eu's filled 4f levels too high, which narrows the gap of a compound of divalent Eu or closes it, and its volume can be 5% too small. It also binds trivalent Eu too weakly, by about 0.6 eV for each Eu atom beyond its usual error, in our test against measurement.", "r²SCAN can choose the wrong magnetic order, or give one to a crystal that really has none."], "caution": "The crystal's structure or ground state is in some doubt; see the notes after the results.", "values": {"band_gap_eV": 2.88, "gap_type": "indirect, but nearly direct", "least_direct_gap_eV": 2.91, "band_gap_with_spin_orbit_eV": null}, "structure": {"cell": {"a": 5.1, "c": 10.071}, "sites": [["Eu", "2b", 0, 0, 0], ["Cu", "2c", "1/3", "2/3", 0.25], ["Te", "2d", "2/3", "1/3", 0.25], ["O", "12i", 0.0079, 0.3708, 0.6423]], "relaxed_in": "r²SCAN", "starting_structure": "a guess, made by putting other elements into another crystal's structure, and relaxing or resizing it with learned potentials"}, "ground_state": {"method": "r²SCAN", "program": "dft", "energy_above_hull_meV_per_atom": 0, "band_gap_eV": 0.36, "band_gap_with_spin_orbit_eV": 0.37, "magnetic_order": "antiferromagnetic"}, "notes_on_the_results": {"notes": ["HSE06 with spin–orbit coupling isn't set up here for magnets. The change that the coupling makes in r²SCAN would leave a gap of 2.90 eV, but what it does to this partly filled shell there needn't hold in HSE06.", "The remaining notes are on the crystal's structure and ground state.", "Its Eu has a moment of about 6 μB, which marks it as trivalent, or nearly so. The real trivalent ion has no moment in its ground state, since its orbital moment, which is left out here, cancels its spin. r²SCAN also puts its one empty majority-spin 4f level at or just above the Fermi level, which closes any real gap or makes it far too narrow.", "In its magnetic order, a distortion strains the crystal by up to 0.3% and shifts atoms by up to 0.02 Å, which is averaged out in the structure that is given.", "The ground state's band edges weren't searched for again with spin–orbit coupling, so its gap with that may be too wide."]}, "run_times": {"this_property": ["HSE06 single point with band energies (36 atoms, 16 k-points, bands at 5 k-points, spin-polarised): 48 s on 32 vCPUs (AMD EPYC)."]}}